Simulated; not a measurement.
{"formula": "Mn3ICl7", "space_group": "Cm", "property": "magnetic ground state among collinear orders", "method": {"name": "r²SCAN+U+rVV10 (U = 1.7 eV on Mn)", "program": "dft", "known_error": "On oxides and halides with a U in our tests, it told rightly whether a magnet has a net moment or is an antiferromagnet in 158 of 184, missed measured ordered moments by 0.3 μB on average, and gave an order to 10 of 11 that really have none. Its competing phases and elements may have used any of our builds. Put on one zero, their energies agreed within 0.13 meV per atom in nine of ten, but about one magnetic run in fifty ended in another state."}, "notes": ["The moments are spins alone, and a site's is that within a sphere whose radius is about 0.4 of its atom's shortest bond.", "A label such as Mn1 counts that element's sites, in the structure's order.", "The values with spin–orbit coupling rest on a further run, with no atom moved and the spins started along c. All the others leave it out.", "The polarisation is averaged over about 0.1 eV."], "caution": "Some of these results are doubtful; see the notes after them.", "values": {"magnetic_order": "ferrimagnetic", "kind_of_order_is_decided_in_this_method": false, "net_moment_μB_per_formula_unit": 5.0, "magnetisation_T": 0.21, "site_moments_μB": {"Mn1": -3.74, "Mn2": 4.23, "I": -0.19, "Cl2": -0.04, "Cl3": -0.06, "Cl4": 0.07, "Cl5": 0.06}, "spin_polarisation_at_fermi_level_percent": 100, "whole_band_gap_of_the_insulating_spin_eV": 1.0, "with_spin_orbit": {"sizes_of_spin_moments_μB": {"Mn": {"from": 3.74, "to": 4.23}, "I": 0.18}, "net_spin_moment_μB_per_formula_unit": 5.04}, "without_it_on_the_same_k_points": {"sizes_of_spin_moments_μB": {"Mn": {"from": 3.74, "to": 4.23}, "I": 0.19}, "net_spin_moment_μB_per_formula_unit": 5.0}, "list_of_orders": [{"order": "the ground state's order (spins opposed in none of the Mn2–Mn2 pairs at 3.52 Å, all of the Mn1–Mn2 pairs at 3.63 Å, none of the Mn2–Mn2 pairs at 3.68 Å, all of the Mn1–Mn2 pairs at 3.77 Å and none of the Mn2–Mn2 pairs at 6.44 Å)", "energy_meV_per_magnetic_atom": -1.6}, {"order": "parallel spins", "energy_meV_per_magnetic_atom": 0}, {"order": "spins opposed in none of the Mn2–Mn2 pairs at 3.52 Å, all of the Mn1–Mn2 pairs at 3.63 Å, none of the Mn2–Mn2 pairs at 3.68 Å, none of the Mn1–Mn2 pairs at 3.77 Å and all of the Mn2–Mn2 pairs at 6.44 Å", "energy_meV_per_magnetic_atom": 4.7}, {"order": "spins opposed in all of the Mn2–Mn2 pairs at 3.52 Å, half of the Mn1–Mn2 pairs at 3.63 Å, all of the Mn2–Mn2 pairs at 3.68 Å, half of the Mn1–Mn2 pairs at 3.77 Å and all of the Mn2–Mn2 pairs at 6.44 Å", "energy_meV_per_magnetic_atom": 13.2}]}, "structure": {"cell": {"a": 12.941, "b": 7.178, "c": 7.034, "beta": 122.88}, "sites": [["Mn", "2a", 0, 0, 0], ["Mn", "4b", 0.2461, 0.2442, 0.0004], ["I", "2a", 0.7188, 0, 0.6758], ["Cl", "2a", 0.2526, 0, 0.2554], ["Cl", "2a", 0.2483, 0, 0.7689], ["Cl", "2a", 0.7434, 0, 0.2184], ["Cl", "4b", 0.0099, 0.226, 0.7812], ["Cl", "4b", 0.4817, 0.2746, 0.2111]], "relaxed_in": "r²SCAN+U+rVV10 (U = 1.7 eV on Mn)", "starting_structure": "a calculated one from the Alexandria database"}, "ground_state": {"method": "r²SCAN+U+rVV10", "program": "dft", "energy_above_hull_meV_per_atom": 133}, "notes_on_the_results": {"notes": ["By their coarse meshes of k-points, the list's energies can be several meV off.", "The magnetic order is undecided, since the lowest states are too close to rank with confidence. One of them has a net moment of 13.0 μB per formula unit, and the values are for another. Spins are parallel out to 3.51 Å, and opposed in all of the Mn1–Mn2 pairs at 3.63 Å and in none of the Mn2–Mn2 pairs at 3.67 Å.", "This is the lowest state found from 18 collinear starts. The list's distances and energies, per Mn, are from rougher runs with fewer k-points, on the structure relaxed from parallel spins. With the two compared states relaxed and with the full k-points, this state lies 2.6 meV per Mn below parallel spins. The list leaves out further states, from +6.1 up.", "The electrons with a U may settle in several states, and this is the lowest that a search found in this cell.", "It is a half-metal, with its gap in the minority spin.", "The crystal comes out as a metal with its U, which suits insulators: a U favours moments, and an order of charges or orbitals that would open a gap can be missed."]}}